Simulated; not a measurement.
{"guest": "Cu", "face": "MnP-type RhSi(011)", "about": "Cu in place of Si, from the face inwards. That bears on whether it gathers at the face of a growing film of RhSi, or is buried in it. The face was cut from the crystal with a = 5.57, b = 3.11, c = 6.39 Å, with Si outermost.", "method": "Plane-wave PAW DFT in VASP 6.6.1, with its usual datasets at 450 eV. rev-vdW-DF2 made the structures, from the proposals of the learned potential PET-MAD. RPBE, BEEF-vdW and r²SCAN+rVV10 are single points on those, with all lengths scaled to each one's own lattice. The face is an ideal one, in a small cell with no other defect, and energies are electronic unless they say otherwise. The slab is Rh32Si32, 9.8 Å thick with its lowest 20 atoms held, in a cell of 0.79 nm² by 23.6 Å. Its k-mesh is 3×3 for structures and 4×4 shifted for energies, which are extrapolated from a Gaussian smearing of 0.2 eV, and have a dipole correction. The slab's runs have no spin, and each state was tested for a magnet from one start in rev-vdW-DF2. Against rev-vdW-DF2's, lengths are +0.8% in RPBE, +0.5% in BEEF-vdW, -0.5% in r²SCAN+rVV10. The guest is counted from solid Cu, and the atom that it replaces from solid Si, which needn't be in equilibrium with this compound.", "search": "One Si atom was replaced in each of 4 of its planes. At each site, PET-MAD relaxed 32 starts up to 1.5 Å off the site, and DFT the lowest one or two that stayed within 2.4 Å of it and left the other atoms on theirs. Any structure in which whole planes of the film had slid was set aside, even if lower, since these values are for the unfaulted film. The guest may be lower between the atoms, on top of the face, or where a neighbour has filled the site, none of which is sought here, and nor is any barrier.", "known_errors": ["Our check against measurements, mostly quoted ones, had only lone atoms in pure metals, with no halogen and only two on a lattice site. It added the interstitials' zero-point energies. For the deepest H's energy against the enthalpy of solution in the bulk, in 14 cases (H), rev-vdW-DF2 was off by a mean 0.11 eV (24% of their mean size), and by 21% in the changes between them, which met our mark. The first figure is 42% in RPBE, 52% in BEEF-vdW and 23% in r²SCAN+rVV10. For the face's state against the deepest, beside the enthalpy of segregation, in 15 cases (C, S, Si and H), rev-vdW-DF2 was off by a mean 0.29 eV (23% of their mean size), and by 56% in the changes between them, which missed our mark. The first figure is 25% in RPBE, 25% in BEEF-vdW and 30% in r²SCAN+rVV10. Those on a lattice site were off by 0.70 eV (50%) and 0.75 eV (79%), against measurements that we had marked beforehand as weak.", "In random samples, the differences between a case's states and tops moved by a mean 0.01 eV (1% of their mean size) and at most 0.10 eV, in 174 cases, with two more k-points each way in rev-vdW-DF2. Lone atoms' formation energies then moved by a mean 0.01 eV (1% of their mean size) and at most 0.14 eV, in 171 cases. The Bader charges' grid wasn't tested.", "Our DFT code, a second code with its own datasets, differed on the energies between states and tops by a mean 0.02 eV (1% of their mean size) and at most 0.14 eV, in 122 cases, and in r²SCAN+rVV10 by a mean 0.02 eV (1% of their mean size) and at most 0.15 eV, in 122 cases. It didn't repeat the formation energies.", "On lattice sites, a larger slab moved those differences in rev-vdW-DF2 by a mean 0.11 eV (13% of their mean size) and at most 0.53 eV, in 18 cases, and the formation energies by a mean 0.09 eV (5% of their mean size) and at most 0.59 eV, in 20 cases.", "Between the atoms, a larger slab moved those differences in rev-vdW-DF2 by a mean 0.08 eV (4% of their mean size) and at most 0.37 eV, in 9 cases, and the formation energies by a mean 0.05 eV (4% of their mean size) and at most 0.20 eV, in 9 cases.", "With three times the starts, on the same potential, 1 of 119 states and 1 of 15 tops were new or over 0.05 eV lower."], "sites": [{"site_under_the_outermost_atoms_Å": 0.0, "the_guest_lies": "in the site", "formation_energy_eV": {"rev-vdW-DF2": 1.81, "RPBE": 1.71, "BEEF-vdW": 1.6, "r²SCAN+rVV10": 2.0, "range": "0.40 eV, 22% of their mean size", "signs": "agree"}, "energy_over_that_at_4.2_Å_eV": {"rev-vdW-DF2": -0.63, "RPBE": -0.69, "BEEF-vdW": -0.72, "r²SCAN+rVV10": -0.58, "range": "0.14 eV, 21% of their mean size", "signs": "agree"}, "in_rev-vdW-DF2": {"move_off_the_site_Å": 0.3, "height_over_the_clean_face's_outermost_atoms_Å": 0.29, "nearest_neighbours_Å": {"Si": [2.48], "Rh": [2.54, 2.57, 2.58, 2.61]}, "bader_charge_e": 0.1, "largest_move_of_a_film_atom_Å": 0.16, "it_and_its_neighbours_Å": "Cu 0.00 0.00 0.29; Si -1.22 -1.50 -1.27; Rh -2.32 0.54 -0.60; Rh 2.35 0.53 -0.61; Rh 1.12 -2.00 -0.90; Rh -0.14 2.35 -0.84"}}, {"site_under_the_outermost_atoms_Å": 1.4, "the_guest_lies": "in the site", "formation_energy_eV": {"rev-vdW-DF2": 2.37, "RPBE": 2.3, "BEEF-vdW": 2.24, "r²SCAN+rVV10": 2.53, "range": "0.29 eV, 12% of their mean size", "signs": "agree"}, "energy_over_that_at_4.2_Å_eV": {"rev-vdW-DF2": -0.08, "RPBE": -0.09, "BEEF-vdW": -0.08, "r²SCAN+rVV10": -0.06, "range": "0.03 eV, of values near zero", "signs": "agree"}, "in_rev-vdW-DF2": {"move_off_the_site_Å": 0.08, "height_over_the_clean_face's_outermost_atoms_Å": -1.46, "nearest_neighbours_Å": {"Si": [2.39, 2.77], "Rh": [2.51, 2.54, 2.54, 2.55, 2.56, 2.57]}, "bader_charge_e": 0.03, "largest_move_of_a_film_atom_Å": 0.18, "it_and_its_neighbours_Å": "Cu 0.00 0.00 -1.46; Si 1.26 1.55 -0.14; Rh -2.36 -0.48 -0.75; Rh -1.02 2.13 -0.52; Rh 1.17 0.54 -3.64; Rh 0.25 -2.32 -0.43; Rh 2.43 -0.41 -0.75; Rh -1.05 -1.32 -3.40; Si 0.16 2.54 -2.55"}}, {"site_under_the_outermost_atoms_Å": 2.6, "the_guest_lies": "in the site", "formation_energy_eV": {"rev-vdW-DF2": 2.55, "RPBE": 2.45, "BEEF-vdW": 2.37, "r²SCAN+rVV10": 2.68, "range": "0.31 eV, 12% of their mean size", "signs": "agree"}, "energy_over_that_at_4.2_Å_eV": {"rev-vdW-DF2": 0.11, "RPBE": 0.06, "BEEF-vdW": 0.05, "r²SCAN+rVV10": 0.09, "range": "0.06 eV, of values near zero", "signs": "agree"}, "in_rev-vdW-DF2": {"move_off_the_site_Å": 0.09, "height_over_the_clean_face's_outermost_atoms_Å": -2.51, "nearest_neighbours_Å": {"Rh": [2.5, 2.55, 2.55, 2.55, 2.57, 2.65], "Si": [2.54, 2.63, 2.72]}, "bader_charge_e": 0.09, "largest_move_of_a_film_atom_Å": 0.24, "it_and_its_neighbours_Å": "Cu 0.00 0.00 -2.51; Rh 0.05 1.24 -0.34; Si 1.15 1.56 -4.16; Rh 2.24 -0.54 -3.60; Rh 0.01 -2.42 -3.33; Rh -1.10 2.15 -3.35; Rh -1.21 -1.34 -0.68; Si 2.29 0.77 -1.45; Rh -2.39 -0.43 -3.58; Si 1.03 -0.91 -0.17"}}, {"site_under_the_outermost_atoms_Å": 4.2, "the_guest_lies": "in the site", "formation_energy_eV": {"rev-vdW-DF2": 2.44, "RPBE": 2.4, "BEEF-vdW": 2.32, "r²SCAN+rVV10": 2.58, "range": "0.26 eV, 11% of their mean size", "signs": "agree"}, "in_rev-vdW-DF2": {"move_off_the_site_Å": 0.14, "height_over_the_clean_face's_outermost_atoms_Å": -4.25, "nearest_neighbours_Å": {"Rh": [2.51, 2.52, 2.54, 2.54, 2.59, 2.6], "Si": [2.52, 2.52, 3.05]}, "bader_charge_e": 0.06, "largest_move_of_a_film_atom_Å": 0.2, "it_and_its_neighbours_Å": "Cu 0.00 0.00 -4.25; Rh -0.05 2.40 -3.49; Si -1.15 -1.63 -2.71; Rh -2.27 0.50 -3.27; Si -2.13 -0.86 -5.30; Rh 1.08 -2.19 -3.57; Rh 0.03 -1.38 -6.38; Rh 2.38 0.37 -3.30; Rh 1.31 1.19 -6.16; Si -0.94 0.78 -7.05"}}], "run_times": ["rev-vdW-DF2 single points on a crystal at several volumes in VASP, 3 runs (1 to 8 atoms): 395 to 872 s each on 16 vCPUs (AMD EPYC).", "RPBE single points on a crystal at several volumes in VASP, 3 runs (1 to 8 atoms): 23 to 295 s each on 16 vCPUs (AMD EPYC).", "BEEF-vdW single points on a crystal at several volumes in VASP, 3 runs (1 to 8 atoms): 333 to 846 s each on 16 vCPUs (AMD EPYC).", "r²SCAN+rVV10 single points on a crystal at several volumes in VASP, 3 runs (1 to 8 atoms): 81 to 819 s each on 16 vCPUs (AMD EPYC).", "a search with the learned potential PET-MAD, 5 runs (64 atoms): 43 to 90 s each on 16 vCPUs (AMD EPYC).", "rev-vdW-DF2 relaxation of a slab in VASP, with the learned potential PET-MAD choosing the steps, 7 runs (64 atoms): 957 to 1,301 s each on 16 vCPUs (AMD EPYC, Intel Xeon).", "rev-vdW-DF2 single point on a slab in VASP, with Bader's charges by critic2, 5 runs (64 atoms): 494 to 882 s each on 16 vCPUs (AMD EPYC).", "RPBE, BEEF-vdW and r²SCAN+rVV10 single points on a slab in VASP, 5 runs (64 atoms): 2,163 to 4,634 s each on 16 vCPUs (AMD EPYC, Intel Xeon).", "rev-vdW-DF2 test for spin in VASP, 5 runs (64 atoms): 1,634 to 5,731 s each on 16 vCPUs (AMD EPYC, Intel Xeon)."]}